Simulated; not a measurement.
{"formula": "YPSe4", "space_group": "P-1", "property": "Seebeck coefficient against doping and temperature", "of": {"carriers": "holes"}, "method": {"name": "Boltzmann equation at a constant relaxation time, on r²SCAN's bands with spin–orbit coupling and without rVV10", "program": "The DFT code and BoltzTraP2 26.3.1", "known_error": "In our only tests with gaps over 1 eV in r²SCAN, on three oxides and TiCoSb, whose gaps reach 2.2 eV, it fell short of all 14 measured coefficients, typically by a third."}, "notes": ["BoltzTraP2 interpolated the bands from 310 k-points that symmetry leaves distinct, and misses further points near the edges by about 1 meV.", "Each mass is that of one parabolic band with as many holes and the same conductivity or Seebeck coefficient.", "The values without an axis are for grains of all orientations side by side. In so low a symmetry the axes are the conductivity's principal ones, which are found anew at each doping and temperature.", "While one sign of carrier conducts, the coefficient depends on how the relaxation time changes with energy, and not on its length. The second set of values has scattering in proportion to the density of states, which in doped crystals missed measurements by more, nearly always falling short, and sometimes had the wrong sign.", "The highest power factor is sought among the dopings of 10¹⁷ to 10²¹ per cm³ that give the coefficient the carriers' own sign, and leave the Fermi level within 0.5 eV of the gap.", "Doping only moves the Fermi level in the static crystal's bands, which is crude at 10²¹ per cm³. Phonon drag and polarons are left out, and whether the crystal can be so doped or so heated isn't calculated.", "The remaining notes are on the crystal's structure and ground state.", "The gap in r²SCAN+rVV10 is typically 20 to 30% too narrow, by our tests."], "caution": "Some of these results are doubtful; see the notes after them.", "structure": {"cell": {"a": 6.676, "b": 6.862, "c": 7.138, "alpha": 85.67, "beta": 87.79, "gamma": 83.23}, "sites": [["Y", "2i", 0.2076, 0.2061, 0.0648], ["P", "2i", 0.3048, 0.7625, 0.7968], ["Se", "2i", 0.0861, 0.0282, 0.7352], ["Se", "2i", 0.1123, 0.5257, 0.7595], ["Se", "2i", 0.3857, 0.7688, 0.0966], ["Se", "2i", 0.4287, 0.258, 0.386]], "relaxed_in": "r²SCAN+rVV10", "starting_structure": "a calculated one from the Open Quantum Materials Database"}, "values": {"net_doping_per_cm3": [1e+18, 1e+19, 1e+20, 1e+21], "seebeck_coefficient_microvolt_per_K": {"300 K": [634, 437, 245, 75], "600 K": [710, 512, 314, 124], "900 K": [742, 549, 351, 156]}, "seebeck_coefficient_with_scattering_by_density_of_states_microvolt_per_K": {"300 K": [556, 360, 177, 65], "600 K": [669, 471, 278, 109], "900 K": [704, 521, 325, 137]}, "seebeck_coefficient_by_axis_microvolt_per_K": {"best conducting": {"300 K": [651, 453, 261, 83], "600 K": [718, 520, 322, 125], "900 K": [744, 550, 351, 152]}, "second": {"300 K": [603, 406, 213, 46], "600 K": [683, 485, 288, 112], "900 K": [735, 539, 342, 162]}, "third": {"300 K": [616, 419, 228, 66], "600 K": [708, 510, 314, 134], "900 K": [738, 562, 364, 174]}}, "conductivity_over_relaxation_time_1e18_per_ohm_m_s": {"300 K": [0.018, 0.18, 1.7, 13], "600 K": [0.014, 0.14, 1.4, 11], "900 K": [0.012, 0.11, 1.1, 10]}, "conductivity_over_relaxation_time_by_axis_1e18_per_ohm_m_s": {"best conducting": {"300 K": [0.034, 0.34, 3.4, 30], "600 K": [0.029, 0.29, 2.9, 25], "900 K": [0.025, 0.25, 2.4, 22]}, "second": {"300 K": [0.015, 0.15, 1.4, 7.3], "600 K": [0.009, 0.09, 0.86, 6.1], "900 K": [0.0069, 0.068, 0.67, 5.6]}, "third": {"300 K": [0.0052, 0.051, 0.48, 3.0], "600 K": [0.0036, 0.036, 0.35, 2.8], "900 K": [0.0031, 0.03, 0.3, 2.7]}}, "undoped_seebeck_coefficient_microvolt_per_K": {"900 K": -334}, "undoped_seebeck_coefficient_with_scattering_by_density_of_states_microvolt_per_K": {"900 K": -651}, "undoped_seebeck_coefficient_by_axis_microvolt_per_K": {"best conducting": {"900 K": -264}, "second": {"900 K": -711}, "third": {"900 K": 219}}, "undoped_conductivity_over_relaxation_time_1e18_per_ohm_m_s": {"900 K": 0.0013}, "undoped_conductivity_over_relaxation_time_by_axis_1e18_per_ohm_m_s": {"best conducting": {"900 K": 0.0024}, "second": {"900 K": 0.0011}, "third": {"900 K": 0.00042}}, "undoped_carriers_of_each_sign_per_cm3": {"900 K": 3.5e+16}, "fermi_level_below_the_valence_band_top_eV": {"300 K": [-0.12, -0.06, 0.0, 0.1], "600 K": [-0.31, -0.19, -0.07, 0.08], "900 K": [-0.52, -0.34, -0.16, 0.05]}, "conductivity_mass_in_electron_masses": {"300 K": [1.5, 1.6, 1.6, 2.1], "600 K": [2.0, 2.0, 2.1, 2.5], "900 K": [2.5, 2.5, 2.5, 2.8]}, "seebeck_mass_in_electron_masses": {"300 K": [3.0, 3.0, 3.0, 2.6], "600 K": [2.7, 2.7, 2.6, 2.3], "900 K": [2.4, 2.4, 2.4, 2.2]}, "highest_power_factor_over_relaxation_time_1e10_W_per_m_K2_s": {"300 K": 13, "600 K": 20, "900 K": 25}, "doping_at_that_power_factor_per_cm3": {"300 K": 3e+20, "600 K": 5e+20, "900 K": 7e+20}, "seebeck_coefficient_at_that_power_factor_microvolt_per_K": {"300 K": 163, "600 K": 182, "900 K": 184}, "gap_of_these_bands_eV": 1.46}, "ground_state": {"method": "r²SCAN+rVV10", "program": "dft", "energy_above_hull_meV_per_atom": 0, "magnetic_order": "none"}, "notes_on_the_results": {"notes": ["The bands have a gap of 1.46 eV, against a gap of 1.48 eV without spin–orbit coupling.", "Within 0.3 eV of their top, the valence bands have maxima at a point near k = (−0.37, 0.03, 0.13) (2 valleys), at the zone-boundary point k = (0, 0, 0.5) (one valley, 0.03 eV lower) and at the zone-boundary point k = (0.5, 0, 0) (one valley, 0.13 eV lower). Here k is in the reciprocal axes of the conventional cell. Valleys with a barrier of under 15 meV between them count as one.", "At 900 K and light doping, the undoped crystal's own electrons and holes shrink the second set's values, which then hang on the gap.", "The undoped values hang on the gap, and the coefficient above all on the assumption that electrons and holes have the same relaxation time. At 900 K they hold only for a perfect crystal, since a real one's defects can outnumber so few carriers. At 300 and 600 K the gap is too wide for the sums to give them."]}, "run_times": {"this_property": ["r²SCAN single point (12 atoms, 36 k-points): 13 s on 4 vCPUs (AMD EPYC).", "r²SCAN single point (12 atoms, 140 k-points): 12 s on 16 vCPUs (AMD EPYC).", "r²SCAN single point with band energies, 3 runs (12 atoms, 36 k-points): from 9 s (bands at 45 k-points) to 14 s (bands at 131 k-points) on 16 vCPUs (AMD EPYC), summing to 34 s.", "r²SCAN+SOC single point with band energies, 3 runs (12 atoms, 36 k-points): from 31 s (bands at 47 k-points) to 1.8 min (bands at 224 k-points) on 16 vCPUs (Intel Xeon), summing to 3.1 min.", "BoltzTraP2, band interpolation and Boltzmann transport (12 atoms, 9 bands, 310 irreducible k-points): 5 s on 4 vCPUs (AMD EPYC).", "BoltzTraP2, band interpolation and search for valleys (12 atoms, 9 bands, 310 irreducible k-points): 3 s on 4 vCPUs (AMD EPYC).", "Together these used 64 vCPU-minutes."]}}